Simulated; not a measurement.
{"formula": "Ba2Pd3ZnSb4", "space_group": "P-4m2", "property": "orbital make-up of the electronic states", "method": {"name": "r²SCAN+rVV10, with Löwdin's projections of the states", "program": "our DFT code", "known_error": "In our tests on 61 crystals, our DFT code and VASP agreed within 0.05 eV on a centre and 1 point on a share nine times in ten, but another choice of orbitals often changes a share by 10 to 60% of itself, and typically moves a centre by 0.1 eV, or by 0.3 for an early metal's d and 0.7 for a metal's p."}, "notes": ["Our DFT code projects the states on free atoms' orbitals, made orthogonal by Löwdin's method, and our own script averages over energy, so counts and shares are approximate.", "A shell's centre is the mean energy of the middle 80% of its filled states, over all its element's atoms, and its marks are the means around their 10% and 90% points. Its count includes its share of the bonds, so a formally empty shell has one too.", "In our tests against measurement (in arXiv:1505.05245 and arXiv:2007.11150), r²SCAN put the d states of Zn and Cd 1.6 to 3.2 eV too high.", "Energies are from the Fermi level, and states are counted down to −12 eV, or −17 for Ba 5p, Zn 3d, Sb 5s and Sb 5p. A shell may have gaps between its marks, so its centre is a mean and needn't be a level. Weight in a distant band can pull a mark far out, and the centre too.", "Densities of states are of both spins, and are converged to about 5%, except beside narrow peaks and in dips. Those at the Fermi level are averaged over about 0.1 eV, so beside a steep edge they take in its tail.", "The rest of the states lies in shells that aren't named, such as most elements' outer s, or in no orbital, as between the atoms. Most metals' empty p shells aren't projected on, so their neighbours' counts and shares take in part of that weight.", "The empty d shell of Ba is projected on for the shares, and not for the counts.", "The d shell of Ba is wide enough to take in part of the neighbours' states, so its weight at the Fermi level can be too high.", "These states are calculated without spin–orbit coupling, which would split Ba 5p and Sb 5p."], "structure": {"cell": {"a": 4.726, "c": 10.918}, "sites": [["Ba", "2g", 0, 0.5, 0.2475], ["Pd", "1a", 0, 0, 0], ["Pd", "2g", 0, 0.5, 0.6213], ["Zn", "1b", 0.5, 0.5, 0], ["Sb", "1c", 0.5, 0.5, 0.5], ["Sb", "1d", 0, 0, 0.5], ["Sb", "2g", 0, 0.5, 0.869]], "relaxed_in": "r²SCAN+rVV10", "starting_structure": "a calculated one from the Alexandria database"}, "values": {"filled_shells": {"Ba 5p": {"electrons_per_atom": 6.0, "centre_eV": -13.55, "lower_mark_eV": -13.7, "upper_mark_eV": -12.7}, "Pd 4d": {"electrons_per_atom": 9.4, "centre_eV": -3.16, "lower_mark_eV": -4.6, "upper_mark_eV": -1.6}, "Zn 3d": {"electrons_per_atom": 10.0, "centre_eV": -7.71, "lower_mark_eV": -7.8, "upper_mark_eV": -7.6}, "Sb 5s": {"electrons_per_atom": 1.7, "centre_eV": -9.51, "lower_mark_eV": -11.0, "upper_mark_eV": -3.8}, "Sb 5p": {"electrons_per_atom": 3.9, "centre_eV": -3.08, "lower_mark_eV": -5.9, "upper_mark_eV": -0.6}}, "states_at_the_fermi_level_per_eV_per_atom": 0.35, "mean_states_per_eV_per_atom_in_ranges_from_the_fermi_level": {"−1.5 to 0 eV": 0.52, "−0.3 to 0 eV": 0.45, "0 to 0.3 eV": 0.33, "0 to 1.5 eV": 0.29}, "shares_at_the_fermi_level_percent": {"Sb 5p": 48, "Pd 4d": 24, "Ba 5d": 16, "Sb 5s": 3, "the rest": 9}, "states_at_the_fermi_level_per_eV_per_atom_of_its_element": {"Ba 5d": 0.27, "Pd 4d": 0.28, "Zn 3d": 0.009, "Sb 5s": 0.03, "Sb 5p": 0.42}}, "ground_state": {"method": "r²SCAN+rVV10", "program": "our DFT code", "energy_above_hull_meV_per_atom": 32, "magnetic_order": "none"}, "notes_on_the_results": {"notes": ["Within 1.5 eV of the Fermi level the density of states, per eV and atom and averaged over about 0.1 eV, is highest (0.66) at −1.30 eV. Within 1.5 eV of the Fermi level it is lowest (0.21) at +1.10 eV."]}, "run_times": {"this_property": ["Our DFT code, r²SCAN+rVV10 single point with density of states, 2 runs (10 atoms, 256 k-points, 1,176-point k-mesh for the density of states): 46 to 74 s each on 16 vCPUs.", "Of these, the runs added for the analysis of the shells (methods run: r²SCAN+rVV10) used 20 vCPU-minutes.", "Of these, the runs added for the analysis of the Fermi level (methods run: r²SCAN+rVV10) used 12 vCPU-minutes.", "A calculation may also rest on runs that weren't added for it."]}}